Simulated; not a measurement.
{"formula": "SrPt4In6", "space_group": "I-42m", "property": "optical response and colour of a metal", "method": {"name": "r²SCAN", "program": "dft", "known_error": "In our tests on 21 metals, its reflectance near 633 nm missed the measured one by 4 percentage points in the median, but by 19 to 28 in copper, TiN and AuAl₂, and in an earlier test by 38 in VN."}, "notes": ["The spectrum is that of independent particles, without local fields or spin–orbit coupling. The free electrons' damping isn't calculated, but taken as 0.1 eV. The transitions between bands are smeared by 0.1 eV, and their lifetimes, which would smooth peaks and dips, are left out.", "A reflectance is a flat surface's at normal incidence, and the colour is that of its mirror reflection in daylight. They and ε are means over polarisations. The film is free-standing and has that mean ε, and the sunlight is AM1.5G. The sphere is far smaller than the wavelength, and a value for a range is a mean over photon energy.", "The lowest plasmon is taken as the first energy at which ε₁ rises through zero with an ε₂ under 2, or under 5 if that zero is sharp. The strongest peak of energy loss can lie far higher. Over 8 eV ε₁ often grazes zero, so the plasmon can be many eV wide, and another zero could have counted. Its energy hasn't been tested against measurement."], "structure": {"cell": {"a": 7.05, "c": 9.985}, "sites": [["Sr", "2a", 0, 0, 0], ["Pt", "8i", 0.1761, 0.1761, 0.4229], ["In", "4c", 0, 0.5, 0], ["In", "8i", 0.1739, 0.1739, 0.7045]], "relaxed_in": "r²SCAN", "starting_structure": "a calculated one from the Alexandria database"}, "values": {"unscreened_plasma_energy_of_free_electrons_eV": 2.54, "least_unscreened_plasma_energy_over_polarisations_eV": 2.47, "polarisation_of_plasmon_and_onset": "none, as they are those of the mean ε", "lowest_plasmon_eV": 11.56, "interband_onset_eV": null, "reflectance_percent": {"450 nm": 59, "550 nm": 55, "633 nm": 49, "650 nm": 48}, "permittivity_at_633_nm": {"ε1": 17, "ε2": 20}, "interband_ε2": {"0.5 eV": 14, "0.75 eV": 11, "1 eV": 9.7, "1.25 eV": 9.5, "1.5 eV": 17, "2 eV": 20, "3 eV": 19, "5 eV": 6.2}, "colour_CIELAB": {"L*": 79, "a*": -4, "b*": -4, "C*": 6}, "sunlight_absorbed_by_an_opaque_piece_percent": 50, "daylight_through_a_10_nm_film_percent": 15, "width_of_hyperbolic_range_eV": 0.0, "absorption_of_a_small_sphere_in_water_um2_per_um3": {"400 to 700 nm": 9.3, "700 to 1350 nm": 3.0}, "mean_interband_ε2_from_800_to_2500_nm": 12}, "ground_state": {"method": "r²SCAN", "program": "dft", "energy_above_hull_meV_per_atom": 15, "magnetic_order": "none"}, "notes_on_the_results": {"notes": ["The free electrons' plasma energy is 2.54 eV (2.5 across c and 2.7 along c). The mean ε₁ first rises through zero at 0.60 eV, but with an ε₂ of 17 that is too damped to count as a plasmon. The lowest zero that is sharp, or has little loss, is the plasmon at 11.56 eV.", "Up to 8 eV, the mean ε₂ of the transitions between bands has a local peak of 31 at 2.4 eV. It is already over 1 at 0.3 eV, the lowest energy that is looked at, so no onset is given. A clear window, in which it stays under 1 just above the plasmon, is looked for only where the plasmon lies under 5 eV.", "At 633 nm, depending on the polarisation, it reflects 51% across c and 45% along c, a contrast of 7 points by the unrounded values.", "The absorption of a small sphere of it in water has no strong, clear peak between 0.5 and 5 eV, but rises to 83 μm² per μm³ by 5 eV. The sphere's plasmon needs ε₁ near −3.5 and a small ε₂.", "From 2.47 eV to 2.72 eV, ε₁ is negative for one polarisation and positive for another. But to count as hyperbolic it has to be larger in size than ε₂ in both, and no such range is 0.05 eV wide. Within that stretch it comes nearest at 2.62 eV, where ε is −2.5 + 25i across c and 3.2 + 31i along c."]}, "run_times": {"this_property": ["r²SCAN single point with independent-particle optics (11 atoms, 6×6×6 k-mesh, 177 bands, k·p interpolation between the k-points): 2.3 min on 4 vCPUs (AMD EPYC)."]}}